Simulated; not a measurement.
{"formula": "NaZnBe2F8", "space_group": "C2/m", "property": "magnetic ground state among collinear orders", "method": {"name": "r²SCAN", "program": "dft", "known_error": "On oxides and halides that come out as metals without a U in our tests, it told rightly whether a magnet has a net moment or is an antiferromagnet in 25 of 44, and gave moments to 32 of 38 that have no magnetic order. Its competing phases and elements may have used any of our builds. Put on one zero, their energies agreed within 0.13 meV per atom in nine of ten, but about one magnetic run in fifty ended in another state."}, "notes": ["The moments are spins alone, and a site's is that within a sphere whose radius is about 0.4 of its atom's shortest bond.", "A label such as F1 counts that element's sites, in the structure's order.", "Without a U, r²SCAN can turn an insulating oxide or halide with moments into a metal.", "r²SCAN can give a metal moments that are too large, or that the real one lacks, and can choose the wrong order."], "caution": "Some of these results are doubtful; see the notes after them.", "structure": {"cell": {"a": 7.869, "b": 5.292, "c": 6.707, "beta": 91.18}, "sites": [["Na", "2a", 0, 0, 0], ["Zn", "2c", 0, 0, 0.5], ["Be", "4i", 0.3648, 0, 0.7333], ["F", "4i", 0.2383, 0, 0.5511], ["F", "4i", 0.2814, 0, 0.9367], ["F", "8j", 0.0257, 0.2565, 0.2823]], "relaxed_in": "r²SCAN", "starting_structure": "a calculated one from the Alexandria database"}, "values": {"magnetic_order": "ferromagnetic", "kind_of_order_is_decided_in_this_method": true, "net_moment_μB_per_formula_unit": 1.0, "magnetisation_T": 0.083, "site_moments_μB": {"Zn": 0.18, "F1": 0.08, "F2": 0.18, "F3": 0.05}, "spin_polarisation_at_fermi_level_percent": -100, "whole_band_gap_of_the_insulating_spin_eV": 8.02, "list_of_orders": [{"order": "parallel spins", "energy_meV_per_magnetic_atom": 0}, {"order": "spins opposed in all of the Zn–Zn pairs at 4.74 Å and all at 6.71 Å", "energy_meV_per_magnetic_atom": 7.6}, {"order": "spins opposed in none of the Zn–Zn pairs at 4.74 Å and half at 6.71 Å", "energy_meV_per_magnetic_atom": 37}, {"order": "spins opposed in half of the Zn–Zn pairs at 4.74 Å and all at 6.71 Å", "energy_meV_per_magnetic_atom": 64}]}, "ground_state": {"method": "r²SCAN", "program": "dft", "energy_above_hull_meV_per_atom": 65}, "notes_on_the_results": {"notes": ["By their coarse meshes of k-points, the list's energies can be several meV off.", "The polarisation is averaged over about 0.1 eV, and is negative since it favours the minority spin.", "This is the lowest state found from eight collinear starts. The list's distances and energies, per Zn, are from rougher runs with fewer k-points, on the structure relaxed from parallel spins. With the full k-points, and relaxed only where that promised a gain, the best other state lies 7.8 meV per Zn higher. The list leaves out further states, from +70 up.", "The ground state's Fermi level lies about 0.2 eV below a gap of about 7.4 eV, with 1 hole between them for every 12 atoms. It is a half-metal, with its gap in the majority spin."]}}